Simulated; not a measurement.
{"formula": "Sr3Fe2SnO9", "space_group": "P-3m1", "property": "band gap", "method": {"name": "HSE06, without phonons or spin–orbit coupling", "program": "dft", "known_error": "In our tests HSE06 and r²SCAN disagreed on which magnets are half-metals, as on Co₂MnSi and Co₂FeSi, and we have no test of one spin's gap against measurement."}, "notes": ["HSE06 exaggerates a metal's splitting of the spins, and can make a half-metal of one that really has no such gap, or no moments.", "The calculation keeps the crystal's symmetry, so it could miss a gap that needs orbitals or charges to order, or atoms to pair.", "The remaining notes are on the crystal's structure and ground state.", "r²SCAN+U can choose the wrong magnetic order, or give one to a crystal that really has none."], "caution": "The crystal's structure or ground state is in some doubt; see the notes after the results.", "structure": {"cell": {"a": 5.551, "c": 6.795}, "sites": [["Sr", "1a", 0, 0, 0], ["Sr", "2d", "1/3", "2/3", 0.3262], ["Fe", "2d", "1/3", "2/3", 0.837], ["Sn", "1b", 0, 0, 0.5], ["O", "3e", 0.5, 0, 0], ["O", "6i", 0.1706, 0.8294, 0.6744]], "relaxed_in": "r²SCAN+U (U = 2.5 eV on Fe)", "starting_structure": "a calculated one from the Alexandria database"}, "values": {"band_gap_eV": 0.0, "gap_of_one_spin_eV": 2.72, "sizes_of_the_largest_moments_within_atomic_spheres_μB": {"Fe": 3.54}}, "ground_state": {"method": "r²SCAN+U", "program": "dft", "energy_above_hull_meV_per_atom": 38, "band_gap_eV": 0.0, "band_gap_with_spin_orbit_eV": 0.0, "magnetic_order": "ferromagnetic"}, "notes_on_the_results": {"notes": ["It is a half-metal in HSE06: the minority spin has a gap of 2.72 eV, with the Fermi level about 0.5 eV above the gap's lower edge.", "In r²SCAN+U it is a half-metal too.", "The remaining notes are on the crystal's structure and ground state.", "The Fe ions lie on a symmetry axis and, by a rough count from the net moment, may have their d level partly filled, and no run started from a Jahn–Teller distortion that alternates from ion to ion. So r²SCAN+U could have missed a gap that needs such a distortion, or an order of the orbitals or charges.", "The crystal comes out as a metal with its U, which suits insulators: a U favours moments, and an order of charges or orbitals that would open a gap can be missed."]}, "run_times": {"this_property": ["HSE06 single point with band energies, 2 runs (15 atoms, 100 k-points, bands at 7 k-points, spin-polarised): 4.0 to 5.5 min each on 16 vCPUs (AMD EPYC).", "PBEsol+U single point, 6 runs (15 atoms, 18 k-points, spin-polarised): 6 to 12 s each on 4 vCPUs (AMD EPYC), summing to 63 s.", "PBEsol+U search for the lowest filling of the orbitals (15 atoms, 18 k-points, spin-polarised, light settings): 36 s on 4 vCPUs (AMD EPYC).", "Together these used 2.7 vCPU-hours."]}}